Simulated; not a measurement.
{"formula": "KTlCo2Cl6", "space_group": "C2/c", "property": "electric field gradients and quadrupole couplings", "method": {"name": "r²SCAN+U+rVV10 (U = 2.3 eV on Co)", "program": "dft", "known_error": "In our tests on 74 crystals, none a known magnet or with a U, 83 quadrupole couplings lay typically 10% from the measured ones, but small ones can be far off, and in four salts with nearly degenerate d orbitals Fe's Mössbauer splittings were mostly 1.6 to 3 times too large."}, "notes": ["The gradients are for atoms at rest. Vzz is the tensor's principal value of largest size. A coupling is the size of eQVzz/h, for the isotope's tabulated quadrupole moment Q (Stone, IAEA, INDC(NDS)-0833, 2021). A site's number counts its element's sites in the structure's order.", "Spin–orbit coupling is left out, which can move the gradients at and beside Tl. In our tests it moved some heavy elements' by next to nothing, and Bi's in Bi₂Se₃ by over half.", "We haven't compared a gradient at Tl with measurement, so the known error doesn't cover it.", "The gradients are those of the magnetic state, whose order, uneven filling of the orbitals or slight distortion can give a site a gradient or an asymmetry that the structure's symmetry forbids. Where it makes a site's atoms differ, the largest is given. An NQR line leaves out the hyperfine field of that order, which would split it.", "The remaining notes are on the crystal's structure and ground state.", "In our tests on five chlorides and bromides, the gap in r²SCAN with a U was up to 1.5 eV too narrow.", "r²SCAN+U+rVV10 can choose the wrong magnetic order, or give one to a crystal that really has none."], "caution": "Some of these results are doubtful; see the notes after them.", "values": {"sites": {"K": {"Vzz_1e21_V_per_m2": -0.69, "asymmetry": 0.25, "isotope": "39K", "quadrupole_coupling_size_MHz": 1.0, "highest_NQR_line_MHz": 0.505}, "Tl": {"Vzz_1e21_V_per_m2": -7.16, "asymmetry": 0.98}, "Co": {"Vzz_1e21_V_per_m2": -0.75, "asymmetry": 0.92, "isotope": "59Co", "quadrupole_coupling_size_MHz": 7.61, "highest_NQR_line_MHz": 1.48}, "Cl1": {"Vzz_1e21_V_per_m2": 9.61, "asymmetry": 0.22, "Vzz_axis": "towards a neighbouring Co", "isotope": "35Cl", "quadrupole_coupling_size_MHz": 19.0, "highest_NQR_line_MHz": 9.57}, "Cl2": {"Vzz_1e21_V_per_m2": 9.03, "asymmetry": 0.37, "Vzz_axis": "towards a neighbouring Co", "isotope": "35Cl", "quadrupole_coupling_size_MHz": 17.8, "highest_NQR_line_MHz": 9.13}, "Cl3": {"Vzz_1e21_V_per_m2": 10.1, "asymmetry": 0.7, "Vzz_axis": "at 29° to its shortest bond (to Co)", "isotope": "35Cl", "quadrupole_coupling_size_MHz": 19.9, "highest_NQR_line_MHz": 10.7}}}, "structure": {"cell": {"a": 13.836, "b": 11.799, "c": 7.191, "beta": 104.99}, "sites": [["K", "4e", 0, 0.1045, 0.25], ["Tl", "4e", 0, 0.6847, 0.25], ["Co", "8f", 0.2146, 0.4119, 0.243], ["Cl", "8f", 0.1176, 0.0974, 0.6655], ["Cl", "8f", 0.1546, 0.2418, 0.1348], ["Cl", "8f", 0.1472, 0.4574, 0.5005]], "relaxed_in": "r²SCAN+U+rVV10 (U = 2.3 eV on Co)", "starting_structure": "a calculated one from the Alexandria database"}, "ground_state": {"method": "r²SCAN+U+rVV10", "program": "dft", "energy_above_hull_meV_per_atom": 65, "magnetic_order": "antiferromagnetic"}, "notes_on_the_results": {"notes": ["By Löwdin's projections, Cl1's p orbital along the axis of Vzz holds 1.78 electrons, and the two across it 1.93 each on average; Cl2's p orbital along the axis of Vzz holds 1.79 electrons, and the two across it 1.92 each on average; Cl3's p orbital along the axis of Vzz holds 1.78 electrons, and the two across it 1.90 each on average. These counts move charge from anions to cations, so they compare only between sites with like neighbours, and to about 0.03 electron. In our tests an imbalance of under 0.2 electron followed the gradient poorly.", "Where the asymmetry is near 1, Vzz's sign and axis say little.", "The remaining notes are on the crystal's structure and ground state.", "The crystal's relaxation moved far from the starting structure.", "The electrons with a U may settle in several states, and this is the lowest that a search found in this cell."]}, "run_times": {"this_property": ["r²SCAN+U+rVV10 single point with electric field gradients (20 atoms, 75 k-points, spin-polarised): 1.7 min on 16 vCPUs (Intel Xeon).", "r²SCAN+U+rVV10 single point (20 atoms, 75 k-points, spin-polarised): 2.2 min on 16 vCPUs (Intel Xeon).", "Together these used 63 vCPU-minutes."]}}